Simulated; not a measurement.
{"series": "Hyperfine couplings: oxygen vacancies in amorphous In–Ga–Zn oxide (In:Ga:Zn = 1:3:6)", "what_changes": "the site", "about": "These values are gathered from the members' own records, and the series may have further members that aren't given here. A pair of members is compared in the methods that have both. The methods disagree on it if two put it in opposite orders, each by more than any stated margin, and it's otherwise too close to tell if one is within that margin. Signs are counted likewise. A percentage is null where the mean size is within the margin. Agreement between methods doesn't show that they're right.", "quantities": [{"quantity": "the standard deviation of the whole ESR pattern at charge +1, in mT", "methods_and_checks": ["Plane-wave PAW DFT in VASP 6.6.1, with the potentials In_d, Ga_d_GW, Zn, O and H, at 450 eV, in a periodic amorphous cell of about 72 metal atoms, made self-consistent at the one k-point (¼, ¼, ¼). Each run begins with a rough one in PBEsol, which in a charged cell gives a BRMIX warning, as it starts from neutral atoms. Every run is a single point at a structure that r²SCAN relaxed in our DFT code, in a cell that a learned potential had quenched. A defect's structure is a minimum from a search about one site. It needn't be the lowest there, nor its charge the stable one. The cell has one defect for about 100 O, and a uniform background cancels any charge. Its O are matched to the perfect film's by the least movement, which also names any vacant site, and a distance from the defect is from the nearest of that site and its H. r²SCAN and LAK are meta-GGAs, and HSE06 is a screened hybrid. A hyperfine coupling, as ESR or ENDOR sees it, is between the cell's one unpaired electron and a nucleus, with the atoms at rest, scalar relativity and no spin–orbit coupling. It has an isotropic (Fermi contact) part and a dipolar one, and its principal values include both. The core's polarisation is included for O, and left out for the metals. The nuclear g-factors are 5.586 for ¹H, −0.758 for ¹⁷O, 1.231 for ¹¹⁵In, 1.344 for ⁶⁹Ga and 0.350 for ⁶⁷Zn, from PySCF's table. An atom's spin is that within its own sphere, so the atoms' spins add up to less than one, and H's small sphere holds only about 37% of a neutral H atom's. The spread is the share of the atoms over which the spin lies, by the participation ratio of their spins' sizes. The pattern's standard deviation is that in field of all the ESR lines together, resolved splittings included, from the couplings of all the cell's In, Ga and H, taken as those isotopes, over all directions, at a g of 2 and in a much greater field. It isn't one line's width, and where one nucleus gives most of it, ESR may see separate lines. In, Ga and Zn count as bonded to O within 2.65, 2.35 and 2.5 Å, and to H within 2.45, 2.2 and 2.25, and H to O within 1.3. Such a form is almost never the stable one, and many sites have none. Of about 2,100, 99% lay over the mean of the two neighbouring charges in HSE06, and a neutral H atom by 1.7 to 3.2 eV. In eight small radicals in r²SCAN, each element's largest principal values were on average within 3% of those of PySCF with all electrons. In another, whose spin lies in a p orbital of O, r²SCAN's isotropic part there was 50% too large, and HSE06's 4%. At a Zn with spin in its d shell, the core's term that is left out can exceed the isotropic coupling. In six defects' cells in r²SCAN, four k-points moved the largest isotropic coupling by at most 3%, though in three the gap closed, so a larger cell, which wasn't tried, might not hold the electron so. LAK's and HSE06's values are at r²SCAN's structure, and would differ at their own. No second code has repeated a film. Against the largest principal values at ten nuclei, of interstitial Zn in ZnSe, H in CaF₂, muonium in MgO and the radicals ZnH, GaO and InO, HSE06's median miss was 5%, with eight within 30%, which passes our bars of 15% and three quarters. r²SCAN's was 5%, and LAK's 6%. But the only Ga and In among them, in GaO and InO, were 46 and 68% too small in HSE06, 30 and 44% in r²SCAN, and 10 and 12% in LAK. We found no measured coupling of a vacancy, or in a film."], "members": [{"member": "cell 1, site 138", "note": "Its form is shallow in r²SCAN, and may ionise in a larger cell.", "r²SCAN": 71.5, "LAK": 73.2, "HSE06": 74.6}, {"member": "cell 1, site 139", "note": "Its form lies over another that a wider search found at its site.", "r²SCAN": 115.6, "LAK": 114.3, "HSE06": 117.4}, {"member": "cell 1, site 139, from a later search", "note": "Its form is shallow in r²SCAN, and may ionise in a larger cell.", "r²SCAN": 459.8, "LAK": 478.8, "HSE06": 506.1}, {"member": "cell 1, site 88", "note": "Its form is shallow in r²SCAN, and may ionise in a larger cell.", "r²SCAN": 105.6, "LAK": 110.7, "HSE06": 111.3}, {"member": "cell 1, site 99", "note": "Its form is shallow in r²SCAN, and may ionise in a larger cell.", "r²SCAN": 26.9, "LAK": 20.6, "HSE06": 22.1}, {"member": "cell 2, site 124", "note": "Its form lies over another that a wider search found at its site.", "r²SCAN": 47.6, "LAK": 48.1, "HSE06": 50.2}, {"member": "cell 2, site 124, from a later search", "r²SCAN": 26.2, "LAK": 23.9, "HSE06": 26.7}, {"member": "cell 2, site 127", "note": "Its form lies over another that a wider search found at its site.", "r²SCAN": 23.3, "LAK": 22.4, "HSE06": 23.3}, {"member": "cell 2, site 127, from a later search", "r²SCAN": 5.8, "LAK": 4.1, "HSE06": 4.5}, {"member": "cell 2, site 146", "note": "Its form lies over another that a wider search found at its site.", "r²SCAN": 58.7, "LAK": 61.3, "HSE06": 61.8}, {"member": "cell 2, site 146, from a later search", "r²SCAN": 66.9, "LAK": 70.7, "HSE06": 70.5}, {"member": "cell 2, site 80", "r²SCAN": 40.9, "LAK": 41.3, "HSE06": 41.5}, {"member": "cell 3, site 112", "r²SCAN": 5.4, "LAK": 3.5, "HSE06": 3.2}, {"member": "cell 3, site 120", "r²SCAN": 112.0, "LAK": 116.7, "HSE06": 116.7}, {"member": "cell 3, site 127", "note": "Its form is shallow in r²SCAN, and may ionise in a larger cell.", "r²SCAN": 587.7, "LAK": 602.5, "HSE06": 638.2}, {"member": "cell 3, site 132", "note": "Its form lies over another that a wider search found at its site.", "r²SCAN": 66.6, "LAK": 67.0, "HSE06": 68.7}, {"member": "cell 3, site 132, from a later search", "r²SCAN": 106.4, "LAK": 111.6, "HSE06": 108.8}, {"member": "cell 4, site 107", "r²SCAN": 4.3, "LAK": 2.8, "HSE06": 3.7}, {"member": "cell 4, site 108", "note": "Its form lies over another that a wider search found at its site.", "r²SCAN": 91.9, "LAK": 95.5, "HSE06": 94.2}, {"member": "cell 4, site 108, from a later search", "note": "Its form is shallow in r²SCAN, and may ionise in a larger cell.", "r²SCAN": 56.2, "LAK": 43.2, "HSE06": 60.5}, {"member": "cell 4, site 70", "r²SCAN": 36.0, "LAK": 38.0, "HSE06": 41.2}, {"member": "cell 5, site 106", "r²SCAN": 65.6, "LAK": 68.4, "HSE06": 68.1}, {"member": "cell 5, site 107", "note": "Its form lies over another that a wider search found at its site.", "r²SCAN": 46.2, "LAK": 46.9, "HSE06": 49.4}, {"member": "cell 5, site 107, from a later search", "r²SCAN": 134.0, "LAK": 138.7, "HSE06": 139.1}, {"member": "cell 5, site 132", "r²SCAN": 4.2, "LAK": 2.7, "HSE06": 3.6}, {"member": "cell 6, site 124", "note": "Its form is shallow in r²SCAN, and may ionise in a larger cell.", "r²SCAN": 36.3, "LAK": 35.1, "HSE06": 36.6}, {"member": "cell 6, site 73", "note": "Its form lies over another that a wider search found at its site.", "r²SCAN": 99.6, "LAK": 105.1, "HSE06": 101.4}, {"member": "cell 6, site 73, from a later search", "r²SCAN": 100.1, "LAK": 106.1, "HSE06": 102.5}, {"member": "cell 6, site 96", "note": "Its form is shallow in r²SCAN, and may ionise in a larger cell.", "r²SCAN": 312.9, "LAK": 320.4, "HSE06": 347.9}, {"member": "cell 7, site 102", "r²SCAN": 3.4, "LAK": 2.6, "HSE06": 2.7}, {"member": "cell 7, site 151", "r²SCAN": 78.7, "LAK": 78.8, "HSE06": 80.7}, {"member": "cell 7, site 73", "r²SCAN": 4.5, "LAK": 3.4, "HSE06": 3.1}, {"member": "cell 7, site 91", "r²SCAN": 13.4, "LAK": 11.3, "HSE06": 11.6}, {"member": "cell 8, site 103", "note": "Its form lies over another that a wider search found at its site.", "r²SCAN": 41.3, "LAK": 42.7, "HSE06": 44.6}, {"member": "cell 8, site 103, from a later search", "r²SCAN": 42.0, "LAK": 42.8, "HSE06": 44.7}, {"member": "cell 8, site 110", "r²SCAN": 56.5, "LAK": 58.4, "HSE06": 57.5}, {"member": "cell 8, site 132", "r²SCAN": 43.3, "LAK": 43.8, "HSE06": 43.9}], "agreement": {"margin": 1.0, "all methods": {"on_each_member's_sign": {"agree": 37, "disagree": 0}, "on_each_pair's_order": {"agree": 632, "disagree": 5, "too_close_to_tell": 29}}, "LAK against r²SCAN": {"on_each_member's_sign": {"agree": 37, "disagree": 0}, "on_each_pair's_order": {"agree": 637, "disagree": 4, "too_close_to_tell": 25}, "mean_difference": 1.62, "mean_absolute_difference_as_percent_of_the_mean_size": 4.1, "mean_absolute_difference_in_changes_between_members_as_percent_of_their_mean_size": 5.4}, "HSE06 against r²SCAN": {"on_each_member's_sign": {"agree": 37, "disagree": 0}, "on_each_pair's_order": {"agree": 638, "disagree": 1, "too_close_to_tell": 27}, "mean_difference": 5.01, "mean_absolute_difference_as_percent_of_the_mean_size": 6.6, "mean_absolute_difference_in_changes_between_members_as_percent_of_their_mean_size": 9.0}}}, {"quantity": "⁶⁹Ga's isotropic coupling at the metal with the most spin at charge +1, in MHz", "methods_and_checks": ["Plane-wave PAW DFT in VASP 6.6.1, with the potentials In_d, Ga_d_GW, Zn, O and H, at 450 eV, in a periodic amorphous cell of about 72 metal atoms, made self-consistent at the one k-point (¼, ¼, ¼). Each run begins with a rough one in PBEsol, which in a charged cell gives a BRMIX warning, as it starts from neutral atoms. Every run is a single point at a structure that r²SCAN relaxed in our DFT code, in a cell that a learned potential had quenched. A defect's structure is a minimum from a search about one site. It needn't be the lowest there, nor its charge the stable one. The cell has one defect for about 100 O, and a uniform background cancels any charge. Its O are matched to the perfect film's by the least movement, which also names any vacant site, and a distance from the defect is from the nearest of that site and its H. r²SCAN and LAK are meta-GGAs, and HSE06 is a screened hybrid. A hyperfine coupling, as ESR or ENDOR sees it, is between the cell's one unpaired electron and a nucleus, with the atoms at rest, scalar relativity and no spin–orbit coupling. It has an isotropic (Fermi contact) part and a dipolar one, and its principal values include both. The core's polarisation is included for O, and left out for the metals. The nuclear g-factors are 5.586 for ¹H, −0.758 for ¹⁷O, 1.231 for ¹¹⁵In, 1.344 for ⁶⁹Ga and 0.350 for ⁶⁷Zn, from PySCF's table. An atom's spin is that within its own sphere, so the atoms' spins add up to less than one, and H's small sphere holds only about 37% of a neutral H atom's. The spread is the share of the atoms over which the spin lies, by the participation ratio of their spins' sizes. The pattern's standard deviation is that in field of all the ESR lines together, resolved splittings included, from the couplings of all the cell's In, Ga and H, taken as those isotopes, over all directions, at a g of 2 and in a much greater field. It isn't one line's width, and where one nucleus gives most of it, ESR may see separate lines. In, Ga and Zn count as bonded to O within 2.65, 2.35 and 2.5 Å, and to H within 2.45, 2.2 and 2.25, and H to O within 1.3. Such a form is almost never the stable one, and many sites have none. Of about 2,100, 99% lay over the mean of the two neighbouring charges in HSE06, and a neutral H atom by 1.7 to 3.2 eV. In eight small radicals in r²SCAN, each element's largest principal values were on average within 3% of those of PySCF with all electrons. In another, whose spin lies in a p orbital of O, r²SCAN's isotropic part there was 50% too large, and HSE06's 4%. At a Zn with spin in its d shell, the core's term that is left out can exceed the isotropic coupling. In six defects' cells in r²SCAN, four k-points moved the largest isotropic coupling by at most 3%, though in three the gap closed, so a larger cell, which wasn't tried, might not hold the electron so. LAK's and HSE06's values are at r²SCAN's structure, and would differ at their own. No second code has repeated a film. Against the largest principal values at ten nuclei, of interstitial Zn in ZnSe, H in CaF₂, muonium in MgO and the radicals ZnH, GaO and InO, HSE06's median miss was 5%, with eight within 30%, which passes our bars of 15% and three quarters. r²SCAN's was 5%, and LAK's 6%. But the only Ga and In among them, in GaO and InO, were 46 and 68% too small in HSE06, 30 and 44% in r²SCAN, and 10 and 12% in LAK. We found no measured coupling of a vacancy, or in a film."], "members": [{"member": "cell 1, site 138, Ga 15 (3 O)", "note": "Its form is shallow in r²SCAN, and may ionise in a larger cell.", "r²SCAN": 1729.0, "LAK": 1792.0, "HSE06": 1820.0}, {"member": "cell 1, site 139, Ga 9 (3 O)", "note": "Its form lies over another that a wider search found at its site.", "r²SCAN": 2525.0, "LAK": 2624.0, "HSE06": 2557.0}, {"member": "cell 1, site 88, Ga 26 (3 O)", "note": "Its form is shallow in r²SCAN, and may ionise in a larger cell.", "r²SCAN": 2635.0, "LAK": 2766.0, "HSE06": 2781.0}, {"member": "cell 2, site 124, Ga 23 (3 O)", "note": "Its form lies over another that a wider search found at its site.", "r²SCAN": 984.0, "LAK": 992.0, "HSE06": 1034.0}, {"member": "cell 2, site 124, from a later search, Ga 23 (3 O)", "r²SCAN": 578.0, "LAK": 542.0, "HSE06": 608.0}, {"member": "cell 2, site 127, Ga 27 (3 O)", "note": "Its form lies over another that a wider search found at its site.", "r²SCAN": 578.0, "LAK": 555.0, "HSE06": 579.0}, {"member": "cell 2, site 146, Ga 8 (3 O)", "note": "Its form lies over another that a wider search found at its site.", "r²SCAN": 1465.0, "LAK": 1528.0, "HSE06": 1542.0}, {"member": "cell 2, site 146, from a later search, Ga 8 (3 O)", "r²SCAN": 1668.0, "LAK": 1764.0, "HSE06": 1759.0}, {"member": "cell 2, site 80, Ga 7 (3 O)", "r²SCAN": 991.0, "LAK": 1008.0, "HSE06": 1014.0}, {"member": "cell 3, site 120, Ga 8 (3 O)", "r²SCAN": 2775.0, "LAK": 2905.0, "HSE06": 2899.0}, {"member": "cell 3, site 132, Ga 27 (3 O)", "note": "Its form lies over another that a wider search found at its site.", "r²SCAN": 1475.0, "LAK": 1517.0, "HSE06": 1537.0}, {"member": "cell 3, site 132, from a later search, Ga 27 (3 O)", "r²SCAN": 2631.0, "LAK": 2772.0, "HSE06": 2698.0}, {"member": "cell 4, site 108, Ga 20 (3 O)", "note": "Its form lies over another that a wider search found at its site.", "r²SCAN": 2292.0, "LAK": 2383.0, "HSE06": 2352.0}, {"member": "cell 4, site 70, Ga 22 (3 O)", "r²SCAN": 895.0, "LAK": 946.0, "HSE06": 1026.0}, {"member": "cell 5, site 106, Ga 24 (3 O)", "r²SCAN": 1636.0, "LAK": 1707.0, "HSE06": 1700.0}, {"member": "cell 5, site 107, Ga 25 (3 O)", "note": "Its form lies over another that a wider search found at its site.", "r²SCAN": 914.0, "LAK": 929.0, "HSE06": 986.0}, {"member": "cell 5, site 107, from a later search, Ga 13 (3 O)", "r²SCAN": 3283.0, "LAK": 3420.0, "HSE06": 3423.0}, {"member": "cell 6, site 73, Ga 16 (3 O)", "note": "Its form lies over another that a wider search found at its site.", "r²SCAN": 2491.0, "LAK": 2627.0, "HSE06": 2535.0}, {"member": "cell 6, site 73, from a later search, Ga 16 (3 O)", "r²SCAN": 2504.0, "LAK": 2655.0, "HSE06": 2562.0}, {"member": "cell 7, site 151, Ga 12 (3 O)", "r²SCAN": 1827.0, "LAK": 1892.0, "HSE06": 1861.0}, {"member": "cell 8, site 103, Ga 19 (3 O)", "note": "Its form lies over another that a wider search found at its site.", "r²SCAN": 919.0, "LAK": 950.0, "HSE06": 977.0}, {"member": "cell 8, site 103, from a later search, Ga 19 (3 O)", "r²SCAN": 803.0, "LAK": 820.0, "HSE06": 846.0}, {"member": "cell 8, site 110, Ga 27 (3 O)", "r²SCAN": 1410.0, "LAK": 1457.0, "HSE06": 1434.0}, {"member": "cell 8, site 132, Ga 14 (3 O)", "r²SCAN": 1060.0, "LAK": 1081.0, "HSE06": 1082.0}], "agreement": {"margin": 10.0, "all methods": {"on_each_member's_sign": {"agree": 24, "disagree": 0}, "on_each_pair's_order": {"agree": 265, "disagree": 6, "too_close_to_tell": 5}}, "LAK against r²SCAN": {"on_each_member's_sign": {"agree": 24, "disagree": 0}, "on_each_pair's_order": {"agree": 267, "disagree": 2, "too_close_to_tell": 7}, "mean_difference": 65.2, "mean_absolute_difference_as_percent_of_the_mean_size": 4.2, "mean_absolute_difference_in_changes_between_members_as_percent_of_their_mean_size": 6.9}, "HSE06 against r²SCAN": {"on_each_member's_sign": {"agree": 24, "disagree": 0}, "on_each_pair's_order": {"agree": 266, "disagree": 3, "too_close_to_tell": 7}, "mean_difference": 64.3, "mean_absolute_difference_as_percent_of_the_mean_size": 3.9, "mean_absolute_difference_in_changes_between_members_as_percent_of_their_mean_size": 4.8}}}, {"quantity": "¹¹⁵In's isotropic coupling at the metal with the most spin at charge +1, in MHz", "methods_and_checks": ["Plane-wave PAW DFT in VASP 6.6.1, with the potentials In_d, Ga_d_GW, Zn, O and H, at 450 eV, in a periodic amorphous cell of about 72 metal atoms, made self-consistent at the one k-point (¼, ¼, ¼). Each run begins with a rough one in PBEsol, which in a charged cell gives a BRMIX warning, as it starts from neutral atoms. Every run is a single point at a structure that r²SCAN relaxed in our DFT code, in a cell that a learned potential had quenched. A defect's structure is a minimum from a search about one site. It needn't be the lowest there, nor its charge the stable one. The cell has one defect for about 100 O, and a uniform background cancels any charge. Its O are matched to the perfect film's by the least movement, which also names any vacant site, and a distance from the defect is from the nearest of that site and its H. r²SCAN and LAK are meta-GGAs, and HSE06 is a screened hybrid. A hyperfine coupling, as ESR or ENDOR sees it, is between the cell's one unpaired electron and a nucleus, with the atoms at rest, scalar relativity and no spin–orbit coupling. It has an isotropic (Fermi contact) part and a dipolar one, and its principal values include both. The core's polarisation is included for O, and left out for the metals. The nuclear g-factors are 5.586 for ¹H, −0.758 for ¹⁷O, 1.231 for ¹¹⁵In, 1.344 for ⁶⁹Ga and 0.350 for ⁶⁷Zn, from PySCF's table. An atom's spin is that within its own sphere, so the atoms' spins add up to less than one, and H's small sphere holds only about 37% of a neutral H atom's. The spread is the share of the atoms over which the spin lies, by the participation ratio of their spins' sizes. The pattern's standard deviation is that in field of all the ESR lines together, resolved splittings included, from the couplings of all the cell's In, Ga and H, taken as those isotopes, over all directions, at a g of 2 and in a much greater field. It isn't one line's width, and where one nucleus gives most of it, ESR may see separate lines. In, Ga and Zn count as bonded to O within 2.65, 2.35 and 2.5 Å, and to H within 2.45, 2.2 and 2.25, and H to O within 1.3. Such a form is almost never the stable one, and many sites have none. Of about 2,100, 99% lay over the mean of the two neighbouring charges in HSE06, and a neutral H atom by 1.7 to 3.2 eV. In eight small radicals in r²SCAN, each element's largest principal values were on average within 3% of those of PySCF with all electrons. In another, whose spin lies in a p orbital of O, r²SCAN's isotropic part there was 50% too large, and HSE06's 4%. At a Zn with spin in its d shell, the core's term that is left out can exceed the isotropic coupling. In six defects' cells in r²SCAN, four k-points moved the largest isotropic coupling by at most 3%, though in three the gap closed, so a larger cell, which wasn't tried, might not hold the electron so. LAK's and HSE06's values are at r²SCAN's structure, and would differ at their own. No second code has repeated a film. Against the largest principal values at ten nuclei, of interstitial Zn in ZnSe, H in CaF₂, muonium in MgO and the radicals ZnH, GaO and InO, HSE06's median miss was 5%, with eight within 30%, which passes our bars of 15% and three quarters. r²SCAN's was 5%, and LAK's 6%. But the only Ga and In among them, in GaO and InO, were 46 and 68% too small in HSE06, 30 and 44% in r²SCAN, and 10 and 12% in LAK. We found no measured coupling of a vacancy, or in a film."], "members": [{"member": "cell 1, site 139, from a later search, In 2 (4 O)", "note": "Its form is shallow in r²SCAN, and may ionise in a larger cell.", "r²SCAN": 4469.0, "LAK": 4657.0, "HSE06": 4923.0}, {"member": "cell 3, site 127, In 2 (4 O)", "note": "Its form is shallow in r²SCAN, and may ionise in a larger cell.", "r²SCAN": 5720.0, "LAK": 5866.0, "HSE06": 6214.0}, {"member": "cell 6, site 96, In 6 (4 O)", "note": "Its form is shallow in r²SCAN, and may ionise in a larger cell.", "r²SCAN": 3017.0, "LAK": 3101.0, "HSE06": 3359.0}], "agreement": {"margin": 10.0, "all methods": {"on_each_member's_sign": {"agree": 3, "disagree": 0}, "on_each_pair's_order": {"agree": 3, "disagree": 0}}, "LAK against r²SCAN": {"on_each_member's_sign": {"agree": 3, "disagree": 0}, "on_each_pair's_order": {"agree": 3, "disagree": 0}, "mean_difference": 139.0, "mean_absolute_difference_as_percent_of_the_mean_size": 3.2, "mean_absolute_difference_in_changes_between_members_as_percent_of_their_mean_size": 3.8}, "HSE06 against r²SCAN": {"on_each_member's_sign": {"agree": 3, "disagree": 0}, "on_each_pair's_order": {"agree": 3, "disagree": 0}, "mean_difference": 430.0, "mean_absolute_difference_as_percent_of_the_mean_size": 9.8, "mean_absolute_difference_in_changes_between_members_as_percent_of_their_mean_size": 5.6}}}, {"quantity": "⁶⁷Zn's isotropic coupling at the metal with the most spin at charge +1, in MHz", "methods_and_checks": ["Plane-wave PAW DFT in VASP 6.6.1, with the potentials In_d, Ga_d_GW, Zn, O and H, at 450 eV, in a periodic amorphous cell of about 72 metal atoms, made self-consistent at the one k-point (¼, ¼, ¼). Each run begins with a rough one in PBEsol, which in a charged cell gives a BRMIX warning, as it starts from neutral atoms. Every run is a single point at a structure that r²SCAN relaxed in our DFT code, in a cell that a learned potential had quenched. A defect's structure is a minimum from a search about one site. It needn't be the lowest there, nor its charge the stable one. The cell has one defect for about 100 O, and a uniform background cancels any charge. Its O are matched to the perfect film's by the least movement, which also names any vacant site, and a distance from the defect is from the nearest of that site and its H. r²SCAN and LAK are meta-GGAs, and HSE06 is a screened hybrid. A hyperfine coupling, as ESR or ENDOR sees it, is between the cell's one unpaired electron and a nucleus, with the atoms at rest, scalar relativity and no spin–orbit coupling. It has an isotropic (Fermi contact) part and a dipolar one, and its principal values include both. The core's polarisation is included for O, and left out for the metals. The nuclear g-factors are 5.586 for ¹H, −0.758 for ¹⁷O, 1.231 for ¹¹⁵In, 1.344 for ⁶⁹Ga and 0.350 for ⁶⁷Zn, from PySCF's table. An atom's spin is that within its own sphere, so the atoms' spins add up to less than one, and H's small sphere holds only about 37% of a neutral H atom's. The spread is the share of the atoms over which the spin lies, by the participation ratio of their spins' sizes. The pattern's standard deviation is that in field of all the ESR lines together, resolved splittings included, from the couplings of all the cell's In, Ga and H, taken as those isotopes, over all directions, at a g of 2 and in a much greater field. It isn't one line's width, and where one nucleus gives most of it, ESR may see separate lines. In, Ga and Zn count as bonded to O within 2.65, 2.35 and 2.5 Å, and to H within 2.45, 2.2 and 2.25, and H to O within 1.3. Such a form is almost never the stable one, and many sites have none. Of about 2,100, 99% lay over the mean of the two neighbouring charges in HSE06, and a neutral H atom by 1.7 to 3.2 eV. In eight small radicals in r²SCAN, each element's largest principal values were on average within 3% of those of PySCF with all electrons. In another, whose spin lies in a p orbital of O, r²SCAN's isotropic part there was 50% too large, and HSE06's 4%. At a Zn with spin in its d shell, the core's term that is left out can exceed the isotropic coupling. In six defects' cells in r²SCAN, four k-points moved the largest isotropic coupling by at most 3%, though in three the gap closed, so a larger cell, which wasn't tried, might not hold the electron so. LAK's and HSE06's values are at r²SCAN's structure, and would differ at their own. No second code has repeated a film. Against the largest principal values at ten nuclei, of interstitial Zn in ZnSe, H in CaF₂, muonium in MgO and the radicals ZnH, GaO and InO, HSE06's median miss was 5%, with eight within 30%, which passes our bars of 15% and three quarters. r²SCAN's was 5%, and LAK's 6%. But the only Ga and In among them, in GaO and InO, were 46 and 68% too small in HSE06, 30 and 44% in r²SCAN, and 10 and 12% in LAK. We found no measured coupling of a vacancy, or in a film."], "members": [{"member": "cell 1, site 99, Zn 55 (3 O)", "note": "Its form is shallow in r²SCAN, and may ionise in a larger cell.", "r²SCAN": 175.0, "LAK": 167.0, "HSE06": 182.0}, {"member": "cell 2, site 127, from a later search, Zn 43 (2 O)", "r²SCAN": 448.0, "LAK": 451.0, "HSE06": 459.0}, {"member": "cell 3, site 112, Zn 42 (3 O)", "r²SCAN": 168.0, "LAK": 162.0, "HSE06": 174.0}, {"member": "cell 4, site 107, Zn 34 (3 O)", "r²SCAN": 354.0, "LAK": 349.0, "HSE06": 373.0}, {"member": "cell 4, site 108, from a later search, Zn 37 (3 O)", "note": "Its form is shallow in r²SCAN, and may ionise in a larger cell.", "r²SCAN": 226.0, "LAK": 237.0, "HSE06": 237.0}, {"member": "cell 5, site 132, Zn 63 (3 O)", "r²SCAN": 288.0, "LAK": 285.0, "HSE06": 292.0}, {"member": "cell 6, site 124, Zn 31 (3 O)", "note": "Its form is shallow in r²SCAN, and may ionise in a larger cell.", "r²SCAN": 249.0, "LAK": 248.0, "HSE06": 249.0}, {"member": "cell 7, site 102, Zn 49 (2 O)", "r²SCAN": 497.0, "LAK": 503.0, "HSE06": 509.0}, {"member": "cell 7, site 73, Zn 38 (3 O)", "r²SCAN": 382.0, "LAK": 380.0, "HSE06": 404.0}, {"member": "cell 7, site 91, Zn 63 (3 O)", "r²SCAN": 362.0, "LAK": 359.0, "HSE06": 375.0}], "agreement": {"margin": 10.0, "all methods": {"on_each_member's_sign": {"agree": 10, "disagree": 0}, "on_each_pair's_order": {"agree": 43, "disagree": 0, "too_close_to_tell": 2}}, "LAK against r²SCAN": {"on_each_member's_sign": {"agree": 10, "disagree": 0}, "on_each_pair's_order": {"agree": 43, "disagree": 0, "too_close_to_tell": 2}, "mean_difference": -0.8, "mean_absolute_difference_as_percent_of_the_mean_size": 1.5, "mean_absolute_difference_in_changes_between_members_as_percent_of_their_mean_size": 5.0}, "HSE06 against r²SCAN": {"on_each_member's_sign": {"agree": 10, "disagree": 0}, "on_each_pair's_order": {"agree": 43, "disagree": 0, "too_close_to_tell": 2}, "mean_difference": 10.5, "mean_absolute_difference_as_percent_of_the_mean_size": 3.3, "mean_absolute_difference_in_changes_between_members_as_percent_of_their_mean_size": 5.8}}}]}